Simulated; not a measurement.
{"formula": "Cu4Ge3SiO12", "space_group": "Pmm2", "property": "relaxed structure and formation energy", "method": {"name": "r²SCAN+U+rVV10 (U = 3 eV on Cu)", "program": "dft", "known_error": "On oxides, oxysalts and halides of mono- and divalent Cu in our tests, each left out of the fit of its elements' energies, it missed measured formation enthalpies by 0.02 eV per atom on average. Its competing phases and elements may have used one too. Put on one zero, their energies agreed within 0.13 meV per atom in nine of ten, but about one magnetic run in fifty ended in another state."}, "notes": ["A learned potential took the relaxation's first steps, and DFT finished it. No distortion of lower symmetry was looked for, except any that an order of spins or orbitals brings, so the crystal may be unstable against one.", "The hull is built from a list of measured and predicted phases of these elements, in the same method. Most of those were relaxed by a learned potential and then loosely by DFT, which in a few left the potential's cell as it was.", "The energies of the metals with a U, and of O₂, F₂ and Cl₂, each have a shift that is fitted to measured formation enthalpies.", "A label such as Cu1 counts that element's sites, in the structure's order.", "Our list of phases has no other structure of this formula, so none was compared.", "In our tests on ten oxides and oxychlorides of divalent Cu, the gap in r²SCAN with a U missed measured ones by 0.4 eV on average, and was from 1.0 too narrow to 0.4 too wide.", "r²SCAN+U+rVV10 can choose the wrong magnetic order, or give one to a crystal that really has none."], "caution": "Some of these results are doubtful; see the notes after them.", "values": {"formation_energy_eV_per_atom": -1.617, "energy_above_hull_meV_per_atom": 46, "band_gap_eV": 2.48, "density_g_per_cm3": 4.98, "volume_Å3_per_atom": 11.54, "magnetic_order": "antiferromagnetic", "kind_of_order_is_decided_in_this_method": true, "net_moment_μB_per_formula_unit": 0.0, "dimensions_of_bonding": 2, "is_polar": true, "nearest_neighbours_Å": {"Si–O": 1.62, "Ge–O": 1.74, "Cu–O": 1.93}, "neighbours": {"Cu1": "6 O (4 at 1.93, 1 at 2.67 and 1 at 2.69 Å) [CuO₄ square, angles 82 to 98°]", "Cu2": "5 O (4 at 1.93 and 1 at 2.65 Å) [CuO₄ square, angles 82 to 98°; 1 more O at 2.84 Å]", "Ge1 and Ge2": "4 O at 1.74 to 1.78 Å [GeO₄ tetrahedron]", "Si": "4 O (2 at 1.62 and 2 at 1.68 Å) [SiO₄ tetrahedron, angles 106 to 121°]", "O1 and O3": "2 Ge at 1.78 Å (110° apart) and 2 Cu at 2.65 to 2.69 Å", "O2": "2 Si at 1.68 Å (121° apart)", "O4, O5 and O6": "1 Ge at 1.74 Å and 2 Cu at 1.93 Å", "O7": "1 Si at 1.62 Å and 2 Cu at 1.93 Å"}, "shortest_distances_of_other_pairs_Å": {"Cu–Cu": 2.92, "Ge–Ge": 2.92, "Si–Si": 2.92, "Cu–Si": 3.19, "Cu–Ge": 3.28}, "lowest_mixture_of_other_formulas": [{"formula": "GeO2", "space_group": "P4_2/mnm", "share_of_atoms": 0.45, "formation_energy_eV_per_atom": -1.938, "structure_is_from": "the Materials Project"}, {"formula": "CuO", "space_group": "C2/c", "share_of_atoms": 0.4, "formation_energy_eV_per_atom": -0.818, "structure_is_from": "the Materials Project"}, {"formula": "SiO2", "space_group": "P3_221", "share_of_atoms": 0.15, "formation_energy_eV_per_atom": -3.09, "structure_is_from": "the Materials Project"}], "energy_above_that_mixture_meV_per_atom": 46}, "structure": {"cell": {"a": 2.917, "b": 16.552, "c": 4.78}, "sites": [["Cu", "2g", 0, 0.1253, 0], ["Cu", "2g", 0, 0.3766, 0.0042], ["Ge", "1c", 0.5, 0, 0.4374], ["Ge", "2h", 0.5, 0.2513, 0.5655], ["Si", "1d", 0.5, 0.5, 0.4165], ["O", "1a", 0, 0, 0.6494], ["O", "1b", 0, 0.5, 0.5904], ["O", "2g", 0, 0.2519, 0.3532], ["O", "2h", 0.5, 0.0856, 0.2254], ["O", "2h", 0.5, 0.1651, 0.7745], ["O", "2h", 0.5, 0.3362, 0.7798], ["O", "2h", 0.5, 0.4194, 0.2236]], "relaxed_in": "r²SCAN+U+rVV10 (U = 3 eV on Cu)", "before_relaxation": {"source": "a calculated one from the Materials Project", "space_group": "Pmm2", "cell": {"a": 2.944, "b": 17.458, "c": 4.853}, "sites": [["Cu", "2g", 0, 0.1252, 0], ["Cu", "2g", 0, 0.3773, 0.011], ["Ge", "1c", 0.5, 0, 0.4184], ["Ge", "2h", 0.5, 0.2516, 0.5872], ["Si", "1d", 0.5, 0.5, 0.404], ["O", "1a", 0, 0, 0.6291], ["O", "1b", 0, 0.5, 0.5748], ["O", "2g", 0, 0.251, 0.3752], ["O", "2h", 0.5, 0.0836, 0.2151], ["O", "2h", 0.5, 0.1668, 0.7844], ["O", "2h", 0.5, 0.3343, 0.7967], ["O", "2h", 0.5, 0.4217, 0.2191]]}}, "notes_on_the_results": {"notes": ["Through its 6 O, Cu1 shares edges with 2 Cu, and corners with 2 Cu (Cu–O–Cu 102°) and 8 Ge. Through its 5 O, Cu2 shares edges with 2 Cu, and corners with 1 Cu (Cu–O–Cu 102°), 4 Ge and 2 Si. Through its 4 O, each Ge shares corners with 8 Cu and 2 Ge (Ge–O–Ge 110°). Through its 4 O, Si shares corners with 4 Cu and 2 Si (Si–O–Si 121°).", "The strongest bonds, judged by their lengths, form layers, and the shortest contact between those is Cu–O at 2.65 Å. The longer bonds between the layers would make it count as three-dimensional if all were about 0.1 Å shorter, so calling it layered says little about how firmly the layers hold.", "The formation energy is relative to Cu's fitted energy, diamond Ge, diamond Si and O₂'s fitted energy.", "Occupations of the d shells' natural orbitals, out of 1 for each spin, with U = 3 eV on Cu: Cu1, majority 1.00 × 3, 0.99, 0.98 and minority 1.00 × 3, 0.98, 0.31; Cu2, majority 1.00 × 3, 0.99, 0.98 and minority 1.00 × 3, 0.98, 0.30.", "The electrons with a U may settle in several states, and this is the lowest that a search found in this cell.", "Whether the band gap is direct is left open, since the calculated cell, of 40 atoms, is nearly 4 copies of a smaller one, whose bands it folds together."]}, "run_times": {"relaxation_and_ground_state": ["The learned potential PET-MAD, first guess at the structure, which DFT may not use (20 atoms): 13 s on 4 vCPUs (Intel Xeon).", "r²SCAN+U+rVV10 single point, 11 runs: from 13 s (20 atoms, 40 k-points, light settings) to 41 s (40 atoms, 12 k-points, spin-polarised, light settings) on 4 vCPUs (AMD EPYC), summing to 5.9 min.", "r²SCAN+U+rVV10 single point, 33 runs (spin-polarised, light settings): from 12 s (20 atoms, 40 k-points) to 37 s (40 atoms, 24 k-points) on 16 vCPUs (AMD EPYC), summing to 12 min.", "r²SCAN+U+rVV10 search for the lowest filling of the orbitals, 2 runs (spin-polarised, light settings): 60 s (40 atoms, 9 k-points) and 1.9 min (20 atoms, 15 k-points) on 4 vCPUs (AMD EPYC).", "r²SCAN+U+rVV10 relaxation, 5 runs (spin-polarised): from 34 s (20 atoms, 36 k-points, 9 steps) to 68 s (40 atoms, 100 k-points, 2 steps) on 16 vCPUs (AMD EPYC), summing to 4.1 min.", "r²SCAN+U+rVV10 single point with band energies, 3 runs (40 atoms, 100 k-points, spin-polarised): from 94 s (bands at 28 k-points) to 2.0 min (bands at 43 k-points) on 16 vCPUs (AMD EPYC), summing to 5.1 min.", "Together these used 6.3 vCPU-hours."]}}